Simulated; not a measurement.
{"formula": "PuSi", "space_group": "Pnma", "property": "electric field gradients and quadrupole couplings", "method": {"name": "r²SCAN", "program": "dft", "known_error": "In our tests on 74 crystals, none a known magnet or with a U, 83 quadrupole couplings lay typically 10% from the measured ones, but small ones can be far off, and in four salts with nearly degenerate d orbitals Fe's Mössbauer splittings were mostly 1.6 to 3 times too large."}, "notes": ["The gradients are for atoms at rest. Vzz is the tensor's principal value of largest size.", "Spin–orbit coupling is left out, which can move the gradients at and beside Pu. In our tests it moved some heavy elements' by next to nothing, and Bi's in Bi₂Se₃ by over half.", "The gradients are those of the magnetic state, whose order, uneven filling of the orbitals or slight distortion can give a site a gradient or an asymmetry that the structure's symmetry forbids. Where it makes a site's atoms differ, the largest is given.", "The remaining notes are on the crystal's structure and ground state.", "A partly filled 5f shell has several states in r²SCAN, and a calculation can end in one that is up to 0.1 eV per atom above the lowest, with another gap and another ranking of the magnetic orders. In our tests, r²SCAN's volumes for metals with moments on plutonium ran from 6% too small to 10% too large.", "The ground state's moments on plutonium are the spins alone, without the orbital moments that spin–orbit coupling brings. The real moments on plutonium, and their order, may be quite different, and in many such metals they vanish.", "DFT can miss strong correlation in the 5f bands of plutonium, so the real states at the Fermi level may be quite different.", "r²SCAN can give a metal moments that are too large, or that the real one lacks, and can choose the wrong order."], "caution": "The crystal's structure or ground state is in some doubt; see the notes after the results.", "structure": {"cell": {"a": 8.057, "b": 3.839, "c": 5.796}, "sites": [["Pu", "4c", 0.1775, 0.25, 0.1059], ["Si", "4c", 0.0316, 0.25, 0.6186]], "relaxed_in": "r²SCAN", "starting_structure": "a measured one from the Crystallography Open Database"}, "values": {"sites": {"Pu": {"Vzz_1e21_V_per_m2": null}, "Si": {"Vzz_1e21_V_per_m2": -3.01, "asymmetry": 0.69, "Vzz_axis": "at 89° to its shortest bond (to Si)"}}}, "ground_state": {"method": "r²SCAN", "program": "dft", "energy_above_hull_meV_per_atom": 0, "magnetic_order": "ferromagnetic"}, "notes_on_the_results": {"notes": ["In 10²¹ V/m², Vzz comes out as +23.1 (asymmetry 0.52) at Pu. That isn't given as a value, since the f shell may be partly filled, and this calculation can't be relied on for which of its orbitals are filled.", "By Löwdin's projections, Si's p orbital along the axis of Vzz holds 1.02 electrons, and the two across it 0.87 each on average. These counts move charge from anions to cations, so they compare only between sites with like neighbours, and to about 0.03 electron. In our tests an imbalance of under 0.2 electron followed the gradient poorly.", "The remaining notes are on the crystal's structure and ground state.", "Spin–orbit coupling takes the ground state's density of states at the Fermi level from 0.40 to 0.75 per eV per atom. So large a change may come from a sharp peak, and is then unreliable."]}, "run_times": {"this_property": ["r²SCAN single point with electric field gradients, 2 runs (8 atoms, spin-polarised): 82 s (1,056 k-points) and 2.3 min (2,100 k-points) on 16 vCPUs (AMD EPYC).", "r²SCAN single point (8 atoms, 490 k-points, spin-polarised): 53 s on 16 vCPUs (AMD EPYC).", "Together these used 73 vCPU-minutes."]}}